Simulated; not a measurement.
{"formula": "NiIr2Ga3", "space_group": "P-3m1", "property": "orbital make-up of the electronic states", "method": {"name": "r²SCAN, with Löwdin's projections of the states", "program": "our DFT code", "known_error": "In our tests on 61 crystals, our DFT code and VASP agreed within 0.05 eV on a centre and 1 point on a share nine times in ten, but another choice of orbitals often changes a share by 10 to 60% of itself, and typically moves a centre by 0.1 eV, or by 0.3 for an early metal's d and 0.7 for a metal's p."}, "notes": ["Our DFT code projects the states on free atoms' orbitals, made orthogonal by Löwdin's method, and our own script averages over energy, so counts and shares are approximate.", "A shell's centre is the mean energy of the middle 80% of its filled states, over all its element's atoms, and its marks are the means around their 10% and 90% points. Its count includes its share of the bonds, so a formally empty shell has one too.", "Energies are from the Fermi level, and states are counted down to −12 eV, or −17 for Ga 4s and Ga 4p. A shell may have gaps between its marks, so its centre is a mean and needn't be a level. Weight in a distant band can pull a mark far out, and the centre too.", "Densities of states are of both spins, and are converged to about 5%, except beside narrow peaks and in dips. Those at the Fermi level are averaged over about 0.1 eV, so beside a steep edge they take in its tail.", "The rest of the states lies in shells that aren't named, such as most elements' outer s, or in no orbital, as between the atoms. Most metals' empty p shells aren't projected on, so their neighbours' counts and shares take in part of that weight.", "These states are calculated without spin–orbit coupling, which would split Ir 5d."], "caution": "The crystal's structure or ground state is in some doubt; see the notes after the results.", "values": {"filled_shells": {"Ni 3d": {"electrons_per_atom": 8.9, "centre_eV": -2.17, "lower_mark_eV": -3.9, "upper_mark_eV": -1.0}, "Ir 5d": {"electrons_per_atom": 8.1, "centre_eV": -3.47, "lower_mark_eV": -6.3, "upper_mark_eV": -1.4}, "Ga 4s": {"electrons_per_atom": 1.0, "centre_eV": -8.38, "lower_mark_eV": -11.1, "upper_mark_eV": -4.7}, "Ga 4p": {"electrons_per_atom": 2.2, "centre_eV": -5.22, "lower_mark_eV": -9.6, "upper_mark_eV": -1.7}}, "states_at_the_fermi_level_per_eV_per_atom": 0.25, "mean_states_per_eV_per_atom_in_ranges_from_the_fermi_level": {"−1.5 to 0 eV": 0.4, "−0.3 to 0 eV": 0.48, "0 to 0.3 eV": 0.32, "0 to 1.5 eV": 0.38}, "shares_at_the_fermi_level_percent": {"Ir 5d": 34, "Ni 3d": 25, "Ga 4p": 22, "Ga 4s": 11, "the rest": 8}, "states_at_the_fermi_level_per_eV_per_atom_of_its_element": {"Ni 3d": 0.39, "Ir 5d": 0.26, "Ga 4s": 0.053, "Ga 4p": 0.11}}, "structure": {"cell": {"a": 4.225, "c": 10.389}, "sites": [["Ni", "2d", "1/3", "2/3", 0.1712], ["Ir", "1a", 0, 0, 0], ["Ir", "1b", 0, 0, 0.5], ["Ir", "2d", "1/3", "2/3", 0.6692], ["Ga", "2c", 0, 0, 0.2448], ["Ga", "2d", "1/3", "2/3", 0.412], ["Ga", "2d", "1/3", "2/3", 0.9175]], "relaxed_in": "r²SCAN", "starting_structure": "a calculated one from the Alexandria database"}, "ground_state": {"method": "r²SCAN", "program": "our DFT code", "energy_above_hull_meV_per_atom": 57, "magnetic_order": "antiferromagnetic"}, "notes_on_the_results": {"notes": ["Within 1.5 eV of the Fermi level the density of states, per eV and atom and averaged over about 0.1 eV, is highest (1.09) at the lower end of that range. Within 1.5 eV of the Fermi level it is lowest (0.18) at −0.65 eV.", "The remaining notes are on the crystal's structure and ground state.", "Another structure of this formula, one from Alexandria in space group P4/mmm, lies 20 meV per atom below the crystal.", "Only some starts reach its moments, and DFT often gives such a metal moments that the real one lacks, so this one's may not be real."]}, "run_times": {"this_property": ["Our DFT code, r²SCAN single point with density of states (24 atoms, 300 k-points, 1,296-point k-mesh for the density of states, spin-polarised): 3.8 min on 16 vCPUs (Intel Xeon)."]}}